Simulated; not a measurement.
{"formula": "MgAg4Ga2", "space_group": "Fddd", "property": "electric field gradients and quadrupole couplings", "method": {"name": "r²SCAN", "program": "dft", "known_error": "In our tests on 74 crystals, 83 quadrupole couplings of various elements lay typically 10% from the measured ones, and within 25% four times in five, though small ones can be far off."}, "notes": ["The gradients are for atoms at rest. Vzz is the tensor's principal value of largest size. A coupling is the size of eQVzz/h, for the isotope's tabulated quadrupole moment Q (Stone, IAEA, INDC(NDS)-0833, 2021)."], "caution": "Some of these results are doubtful; see the notes after them.", "values": {"sites": {"Mg": {"Vzz_1e21_V_per_m2": 0.7, "asymmetry": 0.15, "isotope": "25Mg", "quadrupole_coupling_size_MHz": 3.39, "highest_NQR_line_MHz": 1.01}, "Ag": {"Vzz_1e21_V_per_m2": 3.92, "asymmetry": 0.79}, "Ga": {"Vzz_1e21_V_per_m2": 6.1, "asymmetry": 0.47, "Vzz_axis": "at 67° to its shortest bond (to Ag)", "isotope": "69Ga", "quadrupole_coupling_size_MHz": 25.2, "highest_NQR_line_MHz": 13.1}}}, "structure": {"origin_choice": 2, "cell": {"a": 5.4, "b": 10.438, "c": 17.829}, "sites": [["Mg", "8a", 0.125, 0.125, 0.125], ["Ag", "32h", 0.0007, 0.002, 0.2759], ["Ga", "16g", 0.125, 0.125, 0.4019]], "relaxed_in": "r²SCAN", "starting_structure": "a calculated one from the Alexandria database"}, "ground_state": {"method": "r²SCAN", "program": "dft", "energy_above_hull_meV_per_atom": 54, "magnetic_order": "none"}, "notes_on_the_results": {"notes": ["By Löwdin's projections, Ga's p orbital along the axis of Vzz holds 0.78 electrons, and the two across it 1.03 each on average. These counts move charge from anions to cations, so they compare only between sites with like neighbours, and to about 0.03 electron. In our tests such counts followed large changes of a gradient, but not always those of about 10%.", "At Mg and Ag, a coarser mesh of k-points may change the gradient by up to a quarter, or by 0.04 × 10²¹ V/m² where it is small."]}, "run_times": {"this_property": ["r²SCAN single point with electric field gradients, 2 runs (14 atoms): 17 s (375 k-points) and 28 s (768 k-points) on 16 vCPUs (Intel Xeon).", "r²SCAN single point (14 atoms, 375 k-points): 34 s on 16 vCPUs (Intel Xeon).", "Together these used 21 vCPU-minutes."]}}